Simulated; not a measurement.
{"formula": "InP", "space_group": "F-43m", "property": "point defect", "of": {"defect": "Mg on In's site"}, "method": {"name": "r²SCAN+rVV10 supercell at one k-point, searched from several starting structures in PBEsol, corrected for its size, and set against HSE06's band edges, with the energies of the states that are stable or nearly so from a larger supercell of 128 atoms", "program": "VASP 6.6.1, with our DFT code for the band edges and the permittivity, and pydefect 0.10.1 for the correction", "known_error": "Twenty-four acceptors' levels were 0.26 eV from measured ones on average, and mostly too deep; formation energies were 0.5 eV off for Schottky and Frenkel pairs, nearly all in halides, and a like calculation of neutral oxygen vacancies was 0.8 eV off; those tests had no larger supercell, with which 21 acceptors' error fell from 0.22 to 0.16 eV."}, "notes": ["Charges from +1 to −1 were calculated, in a supercell of 54 atoms whose images lie 12.5 Å apart. There, at one mean-value k-point, away from Γ, VASP relaxed eight defect structures with PBEsol, and then, with r²SCAN+rVV10, the best at each charge that the defect held. A relaxation stops, often at its first step in the second functional, once it is predicted to gain under 4 meV more in the first or 8 meV in the second, and that gain is counted. One that runs out of steps may have up to 50 meV left. The size correction (after Kumagai and Oba) uses a static permittivity of 12.5.", "Only the nearest neighbours are listed, so longer bonds may be left out."], "caution": "Some of these results are doubtful; see the notes after them.", "structure": {"cell": {"a": 5.886}, "sites": [["In", "4a", 0, 0, 0], ["P", "4c", 0.25, 0.25, 0.25]], "relaxed_in": "r²SCAN+rVV10", "starting_structure": "a measured one from the Crystallography Open Database"}, "values": {"host_band_gap_eV": 1.42, "stable_charges": [0, -1], "transition_levels": [{"charges": "0/-1", "above_valence_band_eV": 0.04, "below_conduction_band_eV": 1.37, "kind": "shallow acceptor"}], "formation_energy_with_fermi_level_at_valence_band_top_eV": {"0": 1.18, "-1": 1.23}, "formation_energy_with_fermi_level_in_mid_gap_eV": 0.52, "growth_for_these_energies": {"favours_the_defect": "most", "chemical_potentials_from_elements_at_0_K_eV": {"Mg": -1.23, "In": -0.52}, "in_equilibrium_with": ["solid Mg₃P₂ from the Materials Project", "solid MgP₄ from the Materials Project"]}}, "measured": ["Measured on InP (F-43m): defect level above the valence band 41 meV, or 0.041 eV (for Mg, shallow acceptor, cation site).", "Measured on InP (F-43m): defect level above the valence band 41 meV (for Mg, shallow acceptor, cation site).", "Measured on InP (F-43m): defect level above the valence band 41 meV (for Mg, shallow acceptor).", "Measured on InP (F-43m): defect level above the valence band 41 meV (for Mg, acceptor)."], "ground_state": {"method": "r²SCAN+rVV10", "program": "our DFT code", "energy_above_hull_meV_per_atom": 0, "magnetic_order": "none"}, "notes_on_the_results": {"notes": ["Aligned by the mean electrostatic potential, HSE06's valence-band top lies 0.23 eV below r²SCAN+rVV10's, and its conduction-band bottom 0.12 eV above r²SCAN+rVV10's, whose gap is 1.06 eV with the supercell's settings. Unless it is said below, a deep level stays put while those edges move, so its depth changes by that edge's shift.", "With r²SCAN+rVV10, VASP also relaxed the states that are stable or nearly so in a larger supercell, of 128 atoms whose images lie 16.6 Å apart, and corrected them likewise. That changed their energies by 0.00 eV at −1. The results include those changes, while the structures and any other state's energy are the first cell's. Counting from the valence-band top, the first cell alone gave (0/−1) shallow, about 0.045 eV from the valence-band top by a hydrogen-like model.", "The level (0/−1) is shallow: no deeper state of its hole was found by a search that began in PBEsol, and a hydrogen-like model with a calculated band mass of 0.52 free-electron masses binds it by roughly 0.045 eV.", "At a charge of −1, it has 4 P at 2.49 Å, where In had 4 P at 2.55 Å.", "With the Fermi level at the valence-band top, the formation energy is 2.20 eV at a charge of +1. By these runs that charge is never stable, and in a larger cell the defect may not keep it.", "With the Fermi level less than 0.19 eV below the conduction-band bottom its energy is below zero, so it would form until it had pushed the Fermi level back.", "The remaining notes are on the crystal's structure and ground state.", "At its size, the gap in r²SCAN+rVV10 is typically 20 to 40% too narrow, by our tests, and can be under half the real one."]}, "run_times": {"this_property": ["Our DFT code, r²SCAN single point, 2 runs (2 atoms): 2 s (6×6×6 k-mesh) and 3 s (9×9×9 k-mesh) on 4 vCPUs (Intel Xeon).", "Our DFT code, r²SCAN single point with band energies, 3 runs (2 atoms): from 4 s (7×7×7 k-mesh, bands at 4 k-points) to 7 s (6×6×6 k-mesh, bands at 45 k-points) on 4 vCPUs, summing to 17 s.", "Our DFT code, HSE06 single point with band energies (2 atoms, 7×7×7 k-mesh, bands at 2 k-points): 11 s on 16 vCPUs (AMD EPYC).", "Our DFT code, r²SCAN DFPT Γ-point phonons, permittivity and Born charges with their ground state (2 atoms, 432 k-points, 2,000-point k-mesh for the density and further k-points of its own for the field's response): 14 s on 4 vCPUs (AMD EPYC).", "pydefect, finite-size charge corrections, 8 runs: 2 to 3 s each on 4 vCPUs (Intel Xeon), summing to 17 s.", "Its runs, timed or not, include those on the perfect crystal, and any on an element, but not those behind its hull of competing phases."]}}